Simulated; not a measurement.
{"formula": "LiNp2Cl11", "space_group": "Ibam", "property": "Bader charges", "method": {"name": "r²SCAN+rVV10, with Bader's analysis of the density", "program": "our DFT code", "known_error": "In our tests on over 100 crystals, our DFT code's and VASP's mean charges of an element differed by 0.01 e in the median, and by about 0.3 e at most, in perchlorates, where our DFT code's match a calculation with all the electrons."}, "notes": ["Sites are numbered by element in the order of the structure's list, and are given only where an element's atoms differ by 0.05 e or more.", "A Bader charge is not an oxidation state: in a salt it's usually smaller, and in an alloy it also counts how the atoms share the space.", "Our own script averages the atoms' charges, and gives any maximum of the density on a bond between two like atoms of a non-metal or metalloid to those atoms.", "The values leave out spin–orbit coupling.", "The remaining notes are on the crystal's structure and ground state.", "A partly filled 5f shell has several states in r²SCAN, and a calculation can end in one that is up to 0.1 eV per atom above the lowest, with another gap and another ranking of the magnetic orders.", "The ground state's moments on neptunium are the spins alone, without the orbital moments that spin–orbit coupling brings. The real moments on neptunium, and their order, may be quite different, or they may vanish.", "r²SCAN puts the filled 5f levels of neptunium too high and the empty ones too low, so the real gap may be much wider than r²SCAN's, as it was by 1.5 to 2 eV in our tests of three dioxides.", "With spin–orbit coupling a gap in r²SCAN+rVV10 is usually too narrow, so it needn't be nearer the real one than the gap without.", "r²SCAN+rVV10 can choose the wrong magnetic order, or give one to a crystal that really has none."], "values": {"mean_charges_e": {"Li": 0.93, "Np": 2.37, "Cl": -0.52}, "charges_of_unlike_sites_e": {"Cl1": -0.59, "Cl2": -0.49, "Cl3": -0.46, "Cl4": -0.57}, "mean_basin_volumes_Å3": {"Li": 4.4, "Np": 17.2, "Cl": 32.9}}, "structure": {"cell": {"a": 10.441, "b": 13.564, "c": 12.993}, "sites": [["Li", "4a", 0, 0, 0.25], ["Np", "8j", 0.2355, 0.4205, 0], ["Cl", "4d", 0.5, 0, 0], ["Cl", "8j", 0.0597, 0.8311, 0], ["Cl", "16k", 0.1551, 0.3142, 0.1398], ["Cl", "16k", 0.1801, 0.043, 0.1312]], "relaxed_in": "r²SCAN+rVV10", "starting_structure": "a calculated one from the Alexandria database"}, "ground_state": {"method": "r²SCAN+rVV10", "program": "our DFT code", "energy_above_hull_meV_per_atom": 100, "magnetic_order": "antiferromagnetic"}, "notes_on_the_results": {"notes": ["The basins leave out 13% of the cell, where the density is under 0.001 electrons per bohr³."]}, "run_times": {"this_property": ["Our DFT code, r²SCAN+rVV10 single point with Bader charges (28 atoms, 45 k-points, spin-polarised): 2.5 min on 16 vCPUs (Intel Xeon)."]}}